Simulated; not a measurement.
{"formula": "CoRh2Te6", "space_group": "C2/m", "property": "Bader charges", "method": {"name": "r²SCAN+rVV10, with Bader's analysis of the density", "program": "our DFT code", "known_error": "In our tests on over 100 crystals, our DFT code's and VASP's mean charges of an element differed by 0.01 e in the median, and by about 0.3 e at most, in perchlorates, where our DFT code's match a calculation with all the electrons."}, "notes": ["Sites are numbered by element in the order of the structure's list, and are given only where an element's atoms differ by 0.05 e or more.", "A Bader charge is not an oxidation state: in a salt it's usually smaller, and in an alloy it also counts how the atoms share the space.", "Our own script averages the atoms' charges, and gives any maximum of the density on a bond between two like atoms of a non-metal or metalloid to those atoms.", "Electrons between the atoms, as in an electride, count as an atom's unless the density has a maximum there.", "The values leave out spin–orbit coupling."], "caution": "The crystal's structure or ground state is in some doubt; see the notes after the results.", "structure": {"cell": {"a": 12.842, "b": 3.852, "c": 8.637, "beta": 97.1}, "sites": [["Co", "2a", 0, 0, 0], ["Rh", "4i", 0.3362, 0, 0.6693], ["Te", "4i", 0.0227, 0, 0.2965], ["Te", "4i", 0.3058, 0, 0.3601], ["Te", "4i", 0.368, 0, -0.0232]], "relaxed_in": "r²SCAN+rVV10", "starting_structure": "a calculated one from the Alexandria database"}, "values": {"mean_charges_e": {"Co": 0.12, "Rh": -0.24, "Te": 0.06}, "charges_of_unlike_sites_e": {"Te1": 0.06, "Te2": 0.11, "Te3": 0.0}, "mean_basin_volumes_Å3": {"Co": 12.2, "Rh": 17.7, "Te": 27.4}}, "ground_state": {"method": "r²SCAN+rVV10", "program": "our DFT code", "energy_above_hull_meV_per_atom": 36, "magnetic_order": "none"}, "notes_on_the_results": {"notes": ["The remaining notes are on the crystal's structure and ground state.", "The crystal's relaxation moved far from the starting structure."]}, "run_times": {"this_property": ["Our DFT code, r²SCAN+rVV10 single point with Bader charges (9 atoms, 432 k-points): 26 s on 16 vCPUs (AMD EPYC)."]}}